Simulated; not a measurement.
{"formula": "Co3CrO8", "space_group": "C2/m", "property": "Bader charges", "method": {"name": "r²SCAN+U+rVV10 (U = 2.3 eV on Co and 1 eV on Cr), with Bader's analysis of the density", "program": "our DFT code", "known_error": "In our tests on over 100 crystals, our DFT code's and VASP's mean charges of an element differed by 0.01 e in the median, and by about 0.3 e at most, in perchlorates, where our DFT code's match a calculation with all the electrons."}, "notes": ["Sites are numbered by element in the order of the structure's list, and are given only where an element's atoms differ by 0.05 e or more.", "A Bader charge is not an oxidation state: in a salt it's usually smaller, and in an alloy it also counts how the atoms share the space.", "Our own script averages the atoms' charges, and gives any maximum of the density on a bond between two like atoms of a non-metal or metalloid to those atoms.", "The remaining notes are on the crystal's structure and ground state.", "In our tests on oxides, the gap in r²SCAN with a U missed measured ones by 0.5 eV on average, and was about as often too wide as too narrow.", "r²SCAN+U+rVV10 can choose the wrong magnetic order, or give one to a crystal that really has none.", "With a U, an order of the d orbitals can distort a crystal far more than it really does."], "caution": "The crystal's structure or ground state is in some doubt; see the notes after the results.", "values": {"mean_charges_e": {"Co": 1.68, "Cr": 2.1, "O": -0.89}, "charges_of_unlike_sites_e": {"O1": -0.85, "O2": -0.91, "O3": -0.9}, "mean_basin_volumes_Å3": {"Co": 6.7, "Cr": 6.7, "O": 11.8}}, "structure": {"cell": {"a": 9.405, "b": 5.593, "c": 5.449, "beta": 122.42}, "sites": [["Co", "2a", 0, 0, 0], ["Co", "4f", 0.25, 0.25, 0.5], ["Cr", "2b", 0, 0.5, 0], ["O", "4i", 0.2352, 0, 0.2563], ["O", "4i", 0.2586, 0, 0.7323], ["O", "8j", 0.0153, 0.2477, 0.2436]], "relaxed_in": "r²SCAN+U+rVV10 (U = 2.3 eV on Co and 1 eV on Cr)", "starting_structure": "a calculated one from the Alexandria database"}, "ground_state": {"method": "r²SCAN+U+rVV10", "program": "our DFT code", "energy_above_hull_meV_per_atom": 237, "magnetic_order": "ferrimagnetic", "kind_of_order_is_decided_in_this_method": false}, "notes_on_the_results": {"notes": ["The remaining notes are on the crystal's structure and ground state.", "The crystal's relaxation began in space group R-3m with 12 atoms in the primitive cell, and didn't keep that symmetry.", "Another structure of this formula, one from the Materials Project in space group P6_3mc, lies 46 meV per atom below the crystal.", "The magnetic order is undecided, since the lowest states are too close to rank with confidence.", "The gap depends on the order: in r²SCAN+U+rVV10 and on the same k-points, another state, with opposed spins and no net moment, has a gap that is 0.06 eV wider."]}, "run_times": {"this_property": ["Our DFT code, r²SCAN+U+rVV10 single point with Bader charges (12 atoms, 400 k-points, spin-polarised): 42 s on 16 vCPUs (AMD EPYC)."]}}